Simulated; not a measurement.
{"material": "amorphous SiO₂/largely crystalline HfO₂ with an oxide layer of Be", "family": "dipole layers between amorphous silica and largely crystalline hafnia", "design": {"dopant": "Be", "codopant": null, "share": 50}, "added_cations_1e14_per_cm2": {"Be": 7.26}, "method": "Learned potentials made this structure. NEP89 quenched the two films, and PET-MAD relaxed them, and then, with every mass set to 25 u, melted the middle of the stack at 5000 K, held it at 3200 K for 4.5 ps, cooled it to 1400 K in 9 ps and then to 100 K, and relaxed it. r²SCAN at 500 eV (PAW, Γ point, dipole correction) then relaxed it for up to 12 steps, towards 0.12 eV/Å. Atoms tagged 0 stayed where the potentials put them, and those tagged 2 moved as one body. The undoped stacks' and crystalline oxides' values were calculated beforehand in the DFT code, with the same PAW files. A threshold shift is the vacuum step of a blank, which is the same stack with a layer of HfO₂, less this stack's.", "check_against_measurements": "This method missed its check: for six elements, differences between mean shifts were 0.32 V off, where 0.25 was allowed and predicting no change gives 0.44. That supports a large change's direction, and not its size. The other quantities are unchecked. No measured shift was compared for Be.", "limits": "There is no silicon channel, gate metal or fixed charge, and the layer was put at the interface by hand. The potentials have no explicit long-range electrostatics. PET-MAD's energies favour large dipoles more than r²SCAN's do, so it probably exaggerates differences between layers. The slab's free faces can set its gap. The melt's height is fixed by an assumed volume for each oxide, which the added thickness mostly repeats.", "note": "This is one small glass. Its step scatters from glass to glass by 0.6 to 1.2 V, depending on the layer, so only the mean of many is a prediction. A state's shares are as the DFT code divides it among the atoms, and another division would give other shares.", "zero_of_the_shifts": "The blank only adds HfO₂ to HfO₂, which should shift nothing, yet its vacuum step lies 0.26 ± 0.05 V from that of the stack with no layer, for an unknown cause. So the zero of these shifts is unsure by about that much, and those from the blank were mostly more negative than the measured ones.", "threshold_shift_of_all_cells_V": {"mean": 0.151, "standard_error": 0.078, "cells": 127, "mean_from_the_stack_with_no_layer": 0.411}, "r2SCAN": {"vacuum_step_hafnia_less_silica_eV": 0.111, "slab_gap_eV": 4.161, "highest_filled_state_shares": {"O": 0.94, "Si": 0.0, "Hf": 0.05, "Be": 0.0}, "lowest_empty_state_shares": {"O": 0.7, "Si": 0.27, "Hf": 0.0, "Be": 0.02}, "threshold_shift_V": -0.885, "largest_force_left_eV_per_angstrom": 0.056, "dopants": {"Be": {"effective_coordination_number": 3.0, "oxygen_bond_angstrom": 1.549, "share_of_its_oxygens_on_Si": 0.7, "share_of_its_oxygens_on_Hf": 0.35}}, "Si_O_Si_bridges": 39, "oxygens_on_one_Si": 18, "O_O_bonds": 0}, "structure_from_the_learned_potentials": {"cell_angstrom": [10.5, 10.5, 28.0], "elements": "O O O O O O Si O O O O Si O Si O O O O O O Si Si O O O Si O O Si Si O O Si O O O Si Si O O O Si O Si O Si O O O O O Si Si Si O O Si Si O Si O Si O Si O O O Si O O O Si O O O Hf O O O Hf Hf Hf O O O Hf Hf O O O O O O O O O O O Hf O O Hf O Hf O Hf O O Hf Hf O O Hf O O Hf Hf Hf O O O O O Hf Hf Hf O O O O O O Hf O O O Hf Hf O O Hf Hf O O Be Be Be O Be O Be O O O O Be O Be Be O", "tags": "1000110101101101010001000110101111010011010010111001100011011011001000101211222212112122121222211111122121122121211221122221211112122112111222121111111111111111", "positions_angstrom": [[6.368, 7.746, 13.013], [0.661, 9.747, 8.331], [6.392, 0.08, 6.066], [7.056, 6.276, 7.956], [7.406, 5.576, 12.041], [6.699, 4.35, 9.86], [3.548, 4.322, 8.578], [2.06, 10.42, 12.945], [1.014, 5.761, 5.708], [1.594, 9.298, 10.696], [9.229, 7.256, 12.293], [2.032, 4.522, 6.007], [4.204, 6.983, 11.74], [6.823, 9.437, 10.098], [0.21, 8.219, 6.213], [8.936, 2.236, 9.703], [8.786, 9.761, 7.056], [3.598, 5.344, 9.817], [6.623, 9.384, 8.48], [3.448, 2.837, 9.225], [7.683, 5.137, 8.887], [5.037, 8.277, 12.186], [4.848, 4.446, 7.609], [6.923, 8.059, 6.131], [3.56, 4.6, 5.355], [10.485, 5.647, 9.542], [5.08, 4.412, 11.849], [0.083, 6.417, 8.12], [1.522, 10.39, 9.547], [8.781, 2.547, 8.081], [7.315, 0.37, 10.544], [2.664, 4.924, 12.345], [1.049, 9.376, 12.24], [5.47, 1.622, 16.706], [0.452, 0.403, 5.953], [10.32, 2.88, 11.866], [10.4, 6.648, 6.51], [6.131, 1.59, 6.634], [0.34, 4.059, 9.571], [7.245, 6.36, 14.876], [1.228, 3.154, 5.558], [3.322, 10.41, 13.982], [7.602, 1.926, 7.193], [0.953, 1.858, 6.519], [0.663, 6.416, 10.754], [5.069, 4.354, 6.002], [8.822, 5.83, 9.885], [5.421, 9.085, 10.848], [7.312, 2.772, 11.814], [2.431, 1.623, 7.129], [10.278, 2.245, 7.573], [0.016, 2.636, 10.344], [9.196, 1.09, 15.113], [3.51, 1.493, 8.321], [5.62, 2.829, 5.682], [5.017, 1.381, 7.787], [1.01, 2.966, 15.267], [6.629, 4.235, 11.509], [8.871, 6.285, 6.023], [3.851, 5.43, 11.439], [0.91, 1.361, 9.945], [7.275, 6.494, 6.364], [0.926, 4.445, 15.832], [0.274, 6.607, 12.365], [2.263, 4.556, 7.619], [8.531, 4.134, 7.949], [7.91, 8.317, 10.662], [10.399, 9.663, 6.886], [6.222, 5.468, 5.61], [3.064, 0.186, 9.13], [1.18, 7.857, 12.867], [7.186, 9.444, 6.945], [0.313, 8.918, 17.788], [3.963, 10.226, 22.632], [3.172, 4.169, 17.82], [9.207, 7.94, 18.486], [9.199, 2.579, 20.631], [7.459, 7.786, 22.587], [7.465, 10.228, 22.635], [5.71, 3.827, 22.215], [5.06, 2.782, 15.207], [7.462, 1.168, 21.11], [1.695, 1.977, 16.414], [8.592, 1.265, 16.664], [3.961, 2.533, 22.582], [1.229, 10.403, 16.668], [3.965, 6.413, 21.109], [9.212, 0.049, 20.821], [0.435, 3.785, 18.651], [3.96, 4.976, 22.64], [3.997, 6.988, 18.864], [2.205, 2.573, 20.63], [0.466, 4.973, 22.645], [9.207, 7.827, 20.629], [5.714, 0.05, 20.818], [10.014, 2.489, 14.931], [2.672, 9.95, 15.388], [5.812, 6.95, 16.915], [2.205, 2.68, 18.495], [2.694, 9.621, 17.958], [8.741, 4.124, 17.39], [5.715, 9.078, 22.207], [5.708, 2.576, 20.627], [3.934, 5.592, 16.535], [7.46, 4.978, 22.644], [9.244, 2.403, 18.418], [6.594, 3.233, 14.17], [0.456, 2.531, 22.585], [9.209, 3.828, 22.219], [5.876, 7.98, 18.611], [5.714, 5.297, 20.825], [3.648, 1.328, 18.97], [7.462, 6.416, 21.115], [2.003, 6.489, 17.036], [7.653, 9.113, 18.319], [2.216, 9.075, 22.208], [0.466, 6.41, 21.112], [5.775, 7.925, 15.034], [5.223, 9.802, 18.238], [2.221, 7.822, 20.623], [7.455, 2.534, 22.588], [3.969, 7.784, 22.58], [9.214, 5.301, 20.832], [2.111, 7.807, 18.499], [3.962, 1.164, 21.107], [0.228, 5.329, 17.395], [0.403, 6.654, 19.057], [7.462, 6.538, 18.895], [0.442, 1.227, 18.703], [0.471, 7.781, 22.579], [8.123, 1.047, 13.94], [2.214, 5.295, 20.822], [9.213, 9.079, 22.212], [10.001, 9.791, 12.096], [9.226, 6.664, 16.925], [0.464, 10.222, 22.638], [7.377, 5.517, 16.79], [6.787, 0.349, 17.309], [7.611, 1.377, 18.992], [2.21, 0.047, 20.819], [0.461, 1.163, 21.112], [2.212, 3.826, 22.215], [4.051, 7.04, 15.146], [5.715, 7.825, 20.623], [7.817, 1.71, 10.787], [9.007, 8.74, 11.771], [2.767, 4.226, 13.691], [4.397, 9.213, 13.388], [7.416, 2.266, 13.394], [1.659, 3.125, 13.786], [3.892, 0.002, 18.295], [4.115, 1.302, 14.116], [0.126, 5.244, 13.132], [10.283, 10.406, 15.3], [3.663, 4.287, 14.945], [0.51, 3.794, 12.863], [5.715, 4.437, 16.558], [7.288, 6.458, 13.35], [8.242, 6.725, 11.168], [6.524, 9.538, 15.798]]}, "structure_after_r2SCAN": {"cell_angstrom": [10.5, 10.5, 28.0], "elements": "O O O O O O Si O O O O Si O Si O O O O O O Si Si O O O Si O O Si Si O O Si O O O Si Si O O O Si O Si O Si O O O O O Si Si Si O O Si Si O Si O Si O Si O O O Si O O O Si O O O Hf O O O Hf Hf Hf O O O Hf Hf O O O O O O O O O O O Hf O O Hf O Hf O Hf O O Hf Hf O O Hf O O Hf Hf Hf O O O O O Hf Hf Hf O O O O O O Hf O O O Hf Hf O O Hf Hf O O Be Be Be O Be O Be O O O O Be O Be Be O", "tags": "1000110101101101010001000110101111010011010010111001100011011011001000101211222212112122121222211111122121122121211221122221211112122112111222121111111111111111", "positions_angstrom": [[6.118, 7.726, 13.017], [0.661, 9.747, 8.331], [6.392, 0.08, 6.066], [7.056, 6.276, 7.956], [7.328, 5.61, 12.066], [6.678, 4.372, 9.855], [3.548, 4.322, 8.578], [1.881, 10.519, 12.947], [1.014, 5.761, 5.708], [1.572, 9.332, 10.713], [9.214, 7.299, 12.214], [2.032, 4.522, 6.007], [3.993, 7.047, 11.695], [6.729, 9.461, 10.114], [0.21, 8.219, 6.213], [8.899, 2.224, 9.698], [8.786, 9.761, 7.056], [3.543, 5.359, 9.798], [6.623, 9.384, 8.48], [3.448, 2.837, 9.225], [7.683, 5.137, 8.887], [4.837, 8.33, 12.172], [4.848, 4.446, 7.609], [6.923, 8.059, 6.131], [3.56, 4.6, 5.355], [10.465, 5.661, 9.551], [5.013, 4.507, 11.819], [0.083, 6.417, 8.12], [1.515, 10.408, 9.55], [8.781, 2.547, 8.081], [7.225, 0.403, 10.533], [2.575, 4.892, 12.328], [0.947, 9.427, 12.226], [5.191, 1.643, 16.722], [0.452, 0.403, 5.953], [10.197, 2.875, 11.85], [10.4, 6.648, 6.51], [6.131, 1.59, 6.634], [0.306, 4.067, 9.576], [6.927, 6.334, 14.897], [1.228, 3.154, 5.558], [3.123, 10.481, 14.005], [7.602, 1.926, 7.193], [0.953, 1.858, 6.519], [0.675, 6.442, 10.734], [5.069, 4.354, 6.002], [8.8, 5.842, 9.898], [5.31, 9.126, 10.847], [7.202, 2.799, 11.818], [2.431, 1.623, 7.129], [10.278, 2.245, 7.573], [-0.024, 2.64, 10.341], [8.93, 1.087, 15.102], [3.51, 1.493, 8.321], [5.62, 2.829, 5.682], [5.017, 1.381, 7.787], [0.741, 2.975, 15.275], [6.554, 4.274, 11.503], [8.871, 6.285, 6.023], [3.737, 5.466, 11.43], [0.895, 1.382, 9.936], [7.275, 6.494, 6.364], [0.591, 4.449, 15.834], [0.235, 6.65, 12.335], [2.263, 4.556, 7.619], [8.531, 4.134, 7.949], [7.788, 8.327, 10.684], [10.399, 9.663, 6.886], [6.222, 5.468, 5.61], [3.064, 0.186, 9.13], [1.107, 7.914, 12.863], [7.186, 9.444, 6.945], [-0.004, 8.933, 17.799], [3.625, 10.233, 22.643], [2.83, 4.189, 17.81], [8.894, 7.954, 18.497], [8.861, 2.586, 20.642], [7.121, 7.792, 22.598], [7.127, 10.235, 22.646], [5.372, 3.834, 22.226], [4.84, 2.849, 15.253], [7.124, 1.175, 21.121], [1.401, 1.989, 16.43], [8.298, 1.28, 16.636], [3.622, 2.54, 22.593], [0.952, 10.414, 16.682], [3.627, 6.42, 21.12], [8.874, 0.056, 20.832], [0.109, 3.798, 18.665], [3.622, 4.983, 22.651], [3.671, 6.992, 18.856], [1.867, 2.58, 20.641], [0.127, 4.98, 22.656], [8.869, 7.834, 20.64], [5.376, 0.057, 20.829], [9.763, 2.475, 14.885], [2.446, 10.02, 15.397], [5.494, 6.985, 16.923], [1.884, 2.701, 18.516], [2.393, 9.616, 17.965], [8.414, 4.128, 17.41], [5.377, 9.085, 22.218], [5.37, 2.583, 20.638], [3.628, 5.645, 16.569], [7.122, 4.984, 22.655], [8.929, 2.41, 18.428], [6.368, 3.252, 14.17], [0.117, 2.538, 22.596], [8.871, 3.834, 22.23], [5.549, 8.003, 18.628], [5.376, 5.304, 20.836], [3.315, 1.334, 18.968], [7.124, 6.423, 21.126], [1.682, 6.509, 17.047], [7.333, 9.114, 18.324], [1.878, 9.082, 22.219], [0.128, 6.417, 21.123], [5.479, 7.933, 15.043], [4.913, 9.824, 18.237], [1.883, 7.829, 20.634], [7.117, 2.541, 22.599], [3.631, 7.79, 22.591], [8.875, 5.307, 20.844], [1.785, 7.816, 18.518], [3.624, 1.171, 21.118], [-0.084, 5.335, 17.407], [0.072, 6.66, 19.062], [7.134, 6.545, 18.9], [0.128, 1.234, 18.67], [0.132, 7.788, 22.59], [7.877, 1.034, 13.906], [1.876, 5.302, 20.833], [8.875, 9.086, 22.224], [9.906, 9.837, 12.016], [8.914, 6.675, 16.939], [0.125, 10.229, 22.649], [7.073, 5.542, 16.849], [6.493, 0.351, 17.315], [7.301, 1.377, 18.988], [1.872, 0.054, 20.83], [0.123, 1.17, 21.123], [1.873, 3.833, 22.226], [3.742, 7.068, 15.152], [5.377, 7.832, 20.634], [7.761, 1.73, 10.814], [8.932, 8.76, 11.728], [2.563, 4.237, 13.702], [4.178, 9.264, 13.367], [7.185, 2.276, 13.4], [1.442, 3.148, 13.814], [3.584, 0.022, 18.281], [3.922, 1.365, 14.129], [0.042, 5.276, 13.07], [10.015, 10.403, 15.306], [3.408, 4.321, 14.976], [0.335, 3.802, 12.867], [5.411, 4.461, 16.616], [6.95, 6.414, 13.386], [8.172, 6.74, 11.202], [6.233, 9.547, 15.79]]}, "run_times": ["melt and quench of 2 cells with the learned potential PET-MAD, 64 runs (160 atoms): 2,552 to 5,423 s each on 4 vCPUs (AMD EPYC, Intel Xeon).", "r²SCAN relaxation, 127 runs (160 atoms): 100 to 763 s each on 16 vCPUs (AMD EPYC, Intel Xeon).", "HSE06 single point, 4 runs (160 atoms): 381 to 795 s each on 16 vCPUs (AMD EPYC, Intel Xeon)."]}